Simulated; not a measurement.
{"what": "The least recoil energy that knocks Si(CH₃) off a surface, as in sputtering and in the ion step of plasma atomic layer etching", "surface": "Si(111), with one CH₃ on each top Si atom", "kick": "It's given to the group Si(CH₃), led by its Si, along the outward normal. All its atoms get the same velocity, whereas a real collision usually hits one. Of a recoil of the Si alone, only 65% would be the motion of the group as a whole, so its threshold could be quite different.", "series": "Other records change the material, its ending, the modifier, its coverage, the kicked atoms or the angle.", "method": "Born–Oppenheimer molecular dynamics in plane-wave PAW DFT, with r²SCAN in VASP, a cutoff of 400 eV and no dipole correction. It has a shifted 2×2 mesh, Gaussian smearing of 0.08 eV, whose free energy it follows, and the PAW files C, H and Si.", "search": "The kicked atoms are given one common velocity, and the rest start still, at 0 K. Velocity Verlet moves them on VASP's forces, with no thermostat and a time step that keeps each move under about 0.1 Å. As bonds stretch, the electrons are solved again from spin-polarised starts, and a lower state is taken. A trial near the threshold then goes back to about where that state became the lower. The energy that it still gains is added to the outward motion of the kicked atoms and their ligands. A trial ends once the leading atom has turned back, or has come clear, with whatever it carries, by 2.5 Å more than the covalent radii's sum and at least 4 Å, or by 0.8 Å less once it's over the whole slab and pulled by under 0.2 eV/Å. One that does neither in 1.6 ps or 700 steps, or that nears the slab's next image, counts as not leaving. One that is clear counts as leaving if it has energy to spare. That is its kinetic energy along the normal, less the binding that remains and the numerical drift of the total energy, of which a hot molecule, or one with atoms that weren't kicked, is charged only its rise's share. The binding comes from the slab and the fragment calculated apart, each neutral and as it stands. Kicks are tried until one that takes it off and one that doesn't lie within 6%. That assumes that a stronger kick never does less, which can fail where the atom runs into others or can take them with it. Where that seemed likely, a weaker kick was tried too.", "limits": "This is one site and one direction, and counts only the first flight. What leaves is taken to be neutral, and the electrons stay in their lowest state that was found. Their total spin is free to change, which a real flight may be too quick for, and would then cost more. There are no vibrations, which would spread the threshold, and no spin–orbit coupling, which would lower it for a heavy open-shell atom. It isn't the ion energy at which sputtering begins, since an ion passes on only part of its energy, and that has to be turned outwards.", "check_against_measurements": "Three thresholds in r²SCAN were checked against electron-beam damage. A threshold's largest part is the energy to free an atom, which was checked by 24 elements' cohesive energies, without zero-point or spin–orbit terms. In r²SCAN those are a mean of 0.36 eV (6%) off, and the differences between elements 0.51 eV (25%), of which 94% have the right sign. The three thresholds meet the marks that were set beforehand, but those differences miss theirs, of 20%, so a comparison between elemental solids is rough. Si's own cohesive energy is 4.67 eV, 0.2% over its sublimation enthalpy at 298 K (CODATA, 1989). Its bonds to other elements weren't checked.", "slab": "C₉H₃₆Si₅₄, over 115 Å². The slab was cut from the bulk crystal, with 3 bilayers and an H-capped back. The lowest bilayer and its H are held. Its lattice is r²SCAN+rVV10's, from our DFT code. Its free atoms were relaxed in r²SCAN in VASP, to a largest force of 0.01 eV/Å.", "threshold_in_r²SCAN": {"eV": 8.56, "between_eV": [8.503, 8.971], "found": "where the spare energy vanishes, by interpolation", "the_Si_leaves_just_above_it_as": "Si(CH₃)", "ratio_to_the_frozen_removal_energy": 1.29}, "the_kicked_atoms": {"about": "In r²SCAN, before the kick. Bonds are judged by distance, up to 1.25 times the covalent radii's sum, but none is counted between a compound's cations, and only one for an H on a non-metal. Bader's charges scatter by about 0.1 e between like atoms, and divide a bond between the host's own atoms unreliably.", "kicked_mass_Da": 43.1, "depth_of_the_Si_under_the_highest_atom_Å": 2.3, "bonds_to_the_rest_Å": {"Si–Si": [2.35, 2.36, 2.36]}, "bonds_within_the_group_Å": {"Si–C": [1.9], "C–H": [1.09, 1.09, 1.09]}, "Bader_charges_e": {"the_kicked_Si": 0.59, "the_whole_group": -0.07, "mean_of_the_atoms_that_hold_it": {"Si": 0.04}}, "the_slab's_gap_on_these_k_points_eV": 1.42}, "frozen_removal_energy": {"about": "The energy to take the kicked atoms far away with every atom frozen, theirs and the slab's, as single points on the r²SCAN structure. The slab and the free atoms are each neutral, and each the lowest that a few starting spins led to. The other methods start from r²SCAN's electronic states, and only rVV10 has long-range dispersion. Nothing relaxes, so it's more than a desorption energy.", "eV": {"r²SCAN": 6.65, "r²SCAN+rVV10": 6.95, "PBEsol": 6.49, "RPBE": 5.54, "HSE06": 6.71}, "the_methods": "agree that it costs energy", "spread_eV": 1.41, "spread_%_of_r²SCAN's": 21.2, "moments_in_r²SCAN_μB": {"free Si(CH₃)": 1, "the slab that is left": 0.0}, "note": "A level of the slab's is partly filled, by the smearing or at only some k-points, so its moment isn't an isolated vacancy's."}, "trials_in_r²SCAN": [{"kick_eV": 8.503, "outcome": "Si(CH₃) comes clear, but would fall back", "after_fs": 280, "steps_calculated": 203, "highest_rise_of_the_group's_centre_Å": 3.91, "kinetic_energy_along_the_normal_eV": 0.08, "binding_that_remains_eV": 0.12, "spare_eV": -0.06, "gained_by_changes_of_spin_state_eV": 0.03, "drift_of_the_total_energy_%_of_the_kick": 1.0}, {"kick_eV": 8.971, "outcome": "Si(CH₃) leaves", "after_fs": 164, "steps_calculated": 122, "highest_rise_of_the_group's_centre_Å": 4.22, "kinetic_energy_along_the_normal_eV": 0.57, "binding_that_remains_eV": 0.1, "spare_eV": 0.44, "gained_by_changes_of_spin_state_eV": 0.03, "drift_of_the_total_energy_%_of_the_kick": 1.0}, {"kick_eV": 9.606, "outcome": "Si(CH₃) leaves", "after_fs": 110, "steps_calculated": 84, "highest_rise_of_the_group's_centre_Å": 3.86, "kinetic_energy_along_the_normal_eV": 1.36, "binding_that_remains_eV": 0.15, "spare_eV": 1.15, "gained_by_changes_of_spin_state_eV": 0.01, "drift_of_the_total_energy_%_of_the_kick": 0.6}], "the_slowest_flight_that_left": {"about": "In r²SCAN, after the kick of 8.971 eV. The rise, the kinetic energy and the pull are along the normal, for the centre of mass of the kicked atoms with any ligands that hung on them, less any that have broken away. Their moment is that within the PAW spheres, which hold only part of it.", "columns": ["fs", "rise_Å", "kinetic_energy_eV", "the_cell's_potential_energy_eV", "pull_back_eV_per_Å", "moment_μB"], "rows": [[8.43, 0.52, 8.0, 0.96, 3.49, 0.0], [17.26, 1.02, 5.87, 2.86, 4.84, 0.0], [29.26, 1.55, 3.29, 5.09, 4.56, 0.0], [44.26, 2.03, 1.62, 6.81, 2.34, 0.38], [65.26, 2.52, 0.94, 6.98, 0.75, 0.2], [90.76, 3.0, 0.72, 7.72, 0.3, 0.27], [120.76, 3.51, 0.6, 7.27, 0.11, 0.3], [152.26, 4.02, 0.58, 7.3, 0.03, 0.31]], "hardest_pull_eV_per_Å": 4.89, "at_a_rise_of_Å": 1.17, "as_Si(CH₃)_comes_clear": {"angle_from_the_normal_deg": 1, "kinetic_energy_of_its_sideways_motion_eV": 0.0, "kinetic_energy_of_its_rotation_and_vibration_eV": 0.17, "kinetic_energy_of_the_slab_eV": 1.14, "largest_move_of_an_atom_of_the_slab_Å": 0.28}}, "tests_of_the_method": {"The frozen removal energy in r²SCAN on a Γ-centred 3×3 mesh": {"eV": 6.64, "difference_eV": 0.0, "difference_%": 0.0}}, "structure": {"about": "In Å, with atoms counted from 0.", "cell": [[11.531, 0.0, 0.0], [-5.766, 9.986, 0.0], [0.0, 0.0, 24.9]], "symbols": ["Si", "Si", "Si", "Si", "Si", "Si", "Si", "Si", "Si", "Si", "Si", "Si", "Si", "Si", "Si", "Si", "Si", "Si", "Si", "Si", "Si", "Si", "Si", "Si", "Si", "Si", "Si", "Si", "Si", "Si", "Si", "Si", "Si", "Si", "Si", "Si", "Si", "Si", "Si", "Si", "Si", "Si", "Si", "Si", "Si", "Si", "Si", "Si", "Si", "Si", "Si", "Si", "Si", "Si", "H", "H", "H", "H", "H", "H", "H", "H", "H", "C", "H", "H", "H", "C", "H", "H", "H", "C", "H", "H", "H", "C", "H", "H", "H", "C", "H", "H", "H", "C", "H", "H", "H", "C", "H", "H", "H", "C", "H", "H", "H", "C", "H", "H", "H"], "positions": [[1.922, 7.767, 3.496], [5.766, 1.11, 3.496], [3.844, 4.438, 3.496], [5.766, 7.767, 3.496], [9.609, 1.11, 3.496], [7.687, 4.438, 3.496], [-1.922, 7.767, 3.496], [1.922, 1.11, 3.496], [0.0, 4.438, 3.496], [0.0, 6.658, 4.28], [3.844, 0.0, 4.28], [1.922, 3.329, 4.28], [3.844, 6.658, 4.28], [7.687, 0.0, 4.28], [5.766, 3.329, 4.28], [-3.844, 6.658, 4.28], [0.0, 0.0, 4.28], [-1.922, 3.329, 4.28], [3.842, 6.658, 6.629], [7.685, 0.001, 6.629], [5.764, 3.33, 6.629], [7.686, 6.658, 6.629], [11.529, 0.001, 6.63], [9.607, 3.33, 6.629], [-0.002, 6.659, 6.629], [3.842, 0.001, 6.629], [1.92, 3.33, 6.629], [1.92, 5.549, 7.414], [-0.002, 8.878, 7.414], [3.842, 2.22, 7.414], [5.764, 5.549, 7.414], [3.842, 8.878, 7.414], [7.686, 2.22, 7.414], [-1.924, 5.549, 7.414], [-3.845, 8.878, 7.414], [-0.002, 2.22, 7.414], [5.762, 5.549, 9.764], [3.84, 8.877, 9.764], [7.685, 2.22, 9.764], [-1.925, 5.548, 9.764], [-3.847, 8.878, 9.764], [-0.003, 2.22, 9.764], [1.919, 5.548, 9.764], [-0.003, 8.878, 9.764], [3.84, 2.22, 9.764], [3.841, 4.439, 10.554], [1.919, 7.768, 10.555], [5.763, 1.11, 10.555], [7.685, 4.439, 10.554], [5.763, 7.768, 10.555], [9.606, 1.11, 10.555], [-0.003, 4.439, 10.555], [-1.925, 7.768, 10.554], [1.919, 1.11, 10.555], [1.919, 7.769, 2.0], [5.762, 1.111, 2.0], [3.841, 4.44, 2.0], [5.762, 7.769, 2.0], [9.606, 1.111, 2.0], [7.684, 4.44, 2.0], [-1.925, 7.769, 2.0], [1.919, 1.111, 2.0], [-0.003, 4.44, 2.0], [3.84, 4.442, 12.459], [2.827, 4.328, 12.851], [4.446, 3.623, 12.854], [4.247, 5.379, 12.849], [1.918, 7.771, 12.459], [0.904, 7.657, 12.851], [2.523, 6.952, 12.855], [2.325, 8.707, 12.85], [5.762, 1.113, 12.459], [4.749, 0.999, 12.851], [6.368, 0.294, 12.854], [6.169, 2.049, 12.85], [7.684, 4.443, 12.459], [6.67, 4.329, 12.851], [8.29, 3.624, 12.854], [8.091, 5.379, 12.849], [5.762, 7.771, 12.459], [4.748, 7.657, 12.851], [6.368, 6.951, 12.854], [6.169, 8.707, 12.85], [9.606, 1.113, 12.459], [8.592, 1.0, 12.851], [10.211, 0.294, 12.854], [10.012, 2.05, 12.85], [-0.004, 4.443, 12.459], [-1.018, 4.329, 12.851], [0.601, 3.623, 12.855], [0.402, 5.379, 12.85], [-1.926, 7.771, 12.459], [-2.94, 7.657, 12.85], [-1.321, 6.951, 12.854], [-1.519, 8.707, 12.85], [1.918, 1.113, 12.459], [0.904, 0.999, 12.851], [2.524, 0.293, 12.854], [2.325, 2.049, 12.85]], "held_atoms": [0, 1, 2, 3, 4, 5, 6, 7, 8, 9, 10, 11, 12, 13, 14, 15, 16, 17, 54, 55, 56, 57, 58, 59, 60, 61, 62], "kicked_atoms": [45, 63, 64, 65, 66], "direction_of_the_kick": [0, 0, 1], "moves_of_over_0.2_Å_by_the_end_of_the_trial_at_8.971_eV": {"Si 45": [-0.08, 0.05, 4.19], "C 63": [0.15, -0.07, 4.28], "H 64": [0.14, -0.07, 4.26], "H 65": [0.1, -0.18, 4.03], "H 66": [0.28, -0.16, 4.3], "H 70": [0.15, -0.1, 0.1], "H 73": [0.01, 0.18, 0.11], "H 74": [-0.17, 0.15, 0.04], "H 80": [-0.06, -0.24, 0.03], "H 82": [-0.15, -0.13, 0.21], "H 88": [0.18, -0.04, 0.14], "H 89": [0.2, -0.01, 0.03], "H 96": [0.03, 0.15, 0.15]}}, "run_times": ["r²SCAN relaxation in VASP (99 atoms): 319 s on 32 vCPUs (AMD EPYC).", "single point in VASP (r²SCAN), 7 runs (94 to 99 atoms): 60 to 527 s each on 32 vCPUs (AMD EPYC, Intel Xeon).", "single points of a free atom or molecule in VASP, in several spin states (r²SCAN), 4 runs (5 atoms): 40 to 60 s each on 16 vCPUs (AMD EPYC).", "a leg of a r²SCAN trajectory in VASP, 9 runs (99 atoms): 399 to 4,911 s each on 32 vCPUs (AMD EPYC, Intel Xeon).", "single points in VASP (r²SCAN, r²SCAN+rVV10, PBEsol, RPBE), 2 runs (94 to 99 atoms): 133 to 145 s each on 32 vCPUs (AMD EPYC).", "single points of a free atom or molecule in VASP, in several spin states (r²SCAN, r²SCAN+rVV10, PBEsol, RPBE) (5 atoms): 97 s on 16 vCPUs (AMD EPYC).", "r²SCAN single point in VASP, with Bader's charges by critic2 (99 atoms): 153 s on 32 vCPUs (AMD EPYC).", "single points in VASP (r²SCAN, HSE06), 2 runs (94 to 99 atoms): 1,298 to 1,310 s each on 32 vCPUs (AMD EPYC).", "single points of a free atom or molecule in VASP, in several spin states (r²SCAN, HSE06) (5 atoms): 119 s on 16 vCPUs (AMD EPYC)."]}